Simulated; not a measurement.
{"material": "amorphous SiO₂/largely crystalline HfO₂ with an oxide layer of Be, at 10.9×10¹⁴ cations/cm²", "family": "thinner and thicker dipole layers between amorphous silica and largely crystalline hafnia", "design": {"dopant": "Be", "codopant": null, "share": 50, "cations": 12}, "added_cations_1e14_per_cm2": {"Be": 10.88}, "method": "Learned potentials made this structure. NEP89 quenched the two films, and PET-MAD relaxed them, and then, with every mass set to 25 u, melted the middle of the stack at 5000 K, held it at 3200 K for 4.5 ps, cooled it to 1400 K in 9 ps and then to 100 K, and relaxed it. r²SCAN at 500 eV (PAW, Γ point, dipole correction) then relaxed it for up to 12 steps, towards 0.12 eV/Å. Atoms tagged 0 stayed where the potentials put them, and those tagged 2 moved as one body. The undoped stacks' and crystalline oxides' values were calculated beforehand in the DFT code, with the same PAW files. A threshold shift is the vacuum step of a blank, which is the same stack with a layer of HfO₂, less this stack's. The blank's layer has as many cations as this one. What HSE06 adds to the blank is taken from a blank with eight. No cell was tested for whether bonds still join the silica to the hafnia.", "check_against_measurements": "At this dose the method failed its check. With La, Al and Y, mean shifts from the blank were 0.37 V off, where predicting no shift gives 0.29, though the three came out in the measured order. From the stack with no layer, which wasn't the check's zero, they were 0.20 V off. The measured values were interpolated or scaled from other doses, and the other elements and quantities are unchecked at this one. No measured shift was compared for Be.", "limits": "There is no silicon channel, gate metal or fixed charge, and the layer was put at the interface by hand. The potentials have no explicit long-range electrostatics. PET-MAD's energies favour large dipoles more than r²SCAN's do, so it probably exaggerates differences between layers. The slab's free faces can set its gap. The melt's height is fixed by an assumed volume for each oxide, which the added thickness mostly repeats.", "note": "This is one small glass. Its step scatters from glass to glass by 0.6 to 1.2 V, depending on the layer, so only the mean of many is a prediction. A state's shares are as the DFT code divides it among the atoms, and another division would give other shares.", "zero_of_the_shifts": "The blank only adds HfO₂ to HfO₂, which should shift nothing, yet its vacuum step lies 0.41 ± 0.05 V from that of the stack with no layer, for an unknown cause. So the zero of these shifts is unsure by about that much, and those from the blank were mostly more negative than the measured ones. This layer's mean shift is negative from the blank and positive from the stack with no layer, so the calculation doesn't show which way it moves a threshold.", "threshold_shift_of_all_cells_V": {"mean": -0.054, "standard_error": 0.084, "cells": 128, "mean_from_the_stack_with_no_layer": 0.356}, "r2SCAN": {"vacuum_step_hafnia_less_silica_eV": -2.217, "slab_gap_eV": 3.669, "highest_filled_state_shares": {"O": 0.93, "Si": 0.0, "Hf": 0.05, "Be": 0.02}, "lowest_empty_state_shares": {"O": 0.4, "Si": 0.0, "Hf": 0.59, "Be": 0.01}, "threshold_shift_V": 0.561, "largest_force_left_eV_per_angstrom": 0.17, "dopants": {"Be": {"effective_coordination_number": 3.25, "oxygen_bond_angstrom": 1.59, "share_of_its_oxygens_on_Si": 0.34, "share_of_its_oxygens_on_Hf": 0.72}}, "Si_O_Si_bridges": 41, "oxygens_on_one_Si": 14, "O_O_bonds": 0}, "structure_from_the_learned_potentials": {"cell_angstrom": [10.5, 10.5, 28.0], "elements": "O Si O O Si O O O O O O O Si Si O O Si Si O O Si O O O O O O Si Si O Si Si O Si Si Si O Si O O O Si Si O O O O O Si Si O O Si Si O O O O O O Si O O O O Si O O O O Si O O O O Hf O O Hf O O O O O O O Hf O O O O O O Hf O O O O Hf O O O Hf Hf O O Hf Hf O O O O O O O O Hf O Hf O Hf Hf O Hf O Hf O Hf O Hf Hf O Hf O O Hf O Hf Hf O O Hf O Hf O Be Be Be O O O Be O O O O O Be O Be Be Be Be Be Be O O Be", "tags": "111010100010011100000100100111111011000101011111000100100001010010110010122222112211112221212122112212111122211111121222122221212111212122211211111111111111111111111111", "positions_angstrom": [[2.138, 5.517, 9.918], [2.036, 8.528, 12.298], [8.411, 2.213, 12.412], [10.174, 3.996, 5.254], [5.958, 6.079, 11.006], [6.128, 1.006, 5.732], [5.511, 1.41, 10.147], [4.032, 7.667, 8.355], [0.287, 7.834, 7.57], [8.171, 8.088, 7.92], [4.447, 5.127, 18.319], [9.475, 1.37, 5.645], [5.433, 10.312, 6.626], [3.485, 4.617, 9.587], [0.532, 7.968, 12.508], [9.552, 0.138, 11.448], [9.619, 8.668, 8.32], [2.504, 10.096, 6.888], [2.319, 4.42, 5.632], [2.261, 8.677, 6.086], [0.765, 8.012, 6.026], [6.897, 6.934, 9.992], [1.303, 0.606, 6.515], [10.314, 9.224, 5.415], [5.261, 6.994, 12.11], [5.412, 8.695, 6.309], [7.575, 3.194, 5.556], [7.639, 5.329, 13.332], [2.816, 3.715, 12.244], [3.32, 3.4, 10.704], [5.304, 0.139, 11.132], [8.27, 1.04, 11.336], [10.409, 4.018, 9.745], [4.936, 7.294, 7.051], [9.705, 7.114, 12.197], [0.781, 5.0, 10.692], [6.409, 2.52, 7.858], [6.594, 1.3, 8.92], [6.242, 6.45, 7.498], [10.163, 6.112, 11.036], [8.523, 5.543, 8.478], [0.986, 10.296, 14.438], [10.264, 0.127, 6.299], [7.98, 1.366, 9.752], [7.928, 4.077, 14.324], [9.197, 4.323, 19.035], [0.81, 8.835, 15.041], [1.857, 10.114, 12.927], [9.132, 2.937, 5.962], [0.816, 5.0, 5.886], [6.099, 10.469, 8.109], [2.492, 8.468, 10.737], [6.217, 2.586, 6.233], [9.75, 4.507, 8.352], [3.81, 5.544, 15.653], [9.269, 3.171, 7.567], [0.504, 5.069, 7.484], [4.152, 6.164, 6.175], [0.719, 6.55, 5.322], [4.761, 9.429, 10.186], [3.755, 4.588, 6.405], [8.578, 8.256, 11.88], [2.544, 9.824, 8.48], [3.454, 4.271, 7.969], [1.29, 4.306, 12.066], [7.463, 6.754, 8.491], [4.892, 5.3, 10.041], [7.018, 5.1, 11.859], [3.888, 0.28, 6.485], [4.923, 3.544, 5.907], [3.449, 8.818, 9.432], [9.679, 10.195, 7.762], [8.884, 0.599, 19.052], [2.644, 2.378, 20.726], [10.419, 2.37, 20.921], [4.049, 7.619, 21.216], [2.677, 0.621, 22.677], [7.928, 0.622, 22.677], [7.681, 5.75, 18.558], [4.34, 0.389, 12.35], [10.412, 5.866, 20.925], [7.922, 4.121, 22.692], [7.38, 1.31, 14.882], [7.431, 9.76, 16.51], [10.003, 8.571, 9.829], [2.672, 7.976, 16.958], [9.295, 4.117, 21.216], [2.672, 4.118, 22.686], [0.238, 0.615, 22.736], [1.536, 2.11, 17.848], [2.636, 5.864, 20.729], [1.294, 6.934, 18.755], [7.886, 5.864, 20.731], [7.159, 7.544, 15.752], [7.895, 2.38, 20.73], [10.419, 9.365, 20.917], [0.293, 9.247, 17.883], [9.273, 2.866, 16.746], [1.386, 2.369, 22.308], [7.925, 7.617, 22.682], [6.853, 1.812, 17.335], [5.484, 7.624, 22.746], [0.431, 7.676, 16.571], [9.058, 2.269, 14.346], [6.124, 9.983, 18.509], [6.658, 3.978, 18.752], [4.048, 4.121, 21.216], [6.637, 2.372, 22.313], [5.165, 9.369, 20.924], [2.968, 3.075, 15.71], [8.92, 7.482, 19.178], [0.989, 5.634, 16.466], [9.008, 6.23, 13.374], [3.998, 2.636, 18.364], [1.805, 4.426, 18.705], [0.234, 7.618, 22.741], [4.378, 6.542, 13.91], [5.488, 0.621, 22.738], [9.3, 7.615, 21.213], [5.481, 4.121, 22.745], [4.838, 8.684, 17.611], [4.054, 0.622, 21.212], [2.673, 7.617, 22.683], [6.632, 5.87, 22.316], [5.17, 2.373, 20.923], [3.306, 1.366, 16.898], [5.162, 5.872, 20.93], [1.985, 8.874, 18.778], [2.643, 9.368, 20.728], [2.926, 5.966, 17.477], [8.164, 9.216, 18.418], [5.08, 0.714, 16.218], [1.385, 9.365, 22.308], [5.164, 7.924, 15.723], [7.895, 9.368, 20.729], [8.215, 2.5, 18.498], [0.231, 4.116, 22.742], [9.305, 0.617, 21.211], [6.635, 9.369, 22.31], [3.906, 7.696, 19.098], [5.661, 3.51, 15.673], [1.381, 5.865, 22.312], [6.644, 7.566, 17.913], [0.611, 3.605, 16.794], [0.522, 3.031, 14.86], [2.444, 2.926, 18.892], [6.881, 4.499, 15.548], [1.981, 2.413, 14.617], [10.082, 0.541, 14.262], [8.992, 7.754, 16.57], [7.377, 9.0, 14.144], [7.533, 9.122, 12.649], [3.749, 4.755, 13.07], [2.595, 2.305, 13.083], [7.476, 5.529, 16.557], [2.054, 0.79, 15.187], [3.356, 10.213, 18.126], [4.19, 4.024, 15.543], [6.915, 10.388, 11.722], [7.472, 10.266, 15.049], [9.464, 9.249, 10.994], [2.991, 0.81, 12.784], [6.201, 1.977, 15.848], [6.334, 0.366, 17.227], [1.374, 5.662, 19.595], [6.508, 6.095, 14.279], [2.98, 7.766, 13.334], [5.149, 3.786, 18.308]]}, "structure_after_r2SCAN": {"cell_angstrom": [10.5, 10.5, 28.0], "elements": "O Si O O Si O O O O O O O Si Si O O Si Si O O Si O O O O O O Si Si O Si Si O Si Si Si O Si O O O Si Si O O O O O Si Si O O Si Si O O O O O O Si O O O O Si O O O O Si O O O O Hf O O Hf O O O O O O O Hf O O O O O O Hf O O O O Hf O O O Hf Hf O O Hf Hf O O O O O O O O Hf O Hf O Hf Hf O Hf O Hf O Hf O Hf Hf O Hf O O Hf O Hf Hf O O Hf O Hf O Be Be Be O O O Be O O O O O Be O Be Be Be Be Be Be O O Be", "tags": "111010100010011100000100100111111011000101011111000100100001010010110010122222112211112221212122112212111122211111121222122221212111212122211211111111111111111111111111", "positions_angstrom": [[2.096, 5.52, 9.889], [1.882, 8.448, 12.178], [8.339, 2.202, 12.277], [10.174, 3.996, 5.254], [5.864, 6.071, 10.927], [6.128, 1.006, 5.732], [5.503, 1.428, 10.141], [4.032, 7.667, 8.355], [0.287, 7.834, 7.57], [8.171, 8.088, 7.92], [4.0, 4.85, 18.525], [9.475, 1.37, 5.645], [5.433, 10.312, 6.626], [3.435, 4.618, 9.564], [0.326, 8.009, 12.328], [9.504, 0.064, 11.464], [9.619, 8.668, 8.32], [2.504, 10.096, 6.888], [2.319, 4.42, 5.632], [2.261, 8.677, 6.086], [0.765, 8.012, 6.026], [6.833, 6.95, 9.969], [1.303, 0.606, 6.515], [10.314, 9.224, 5.415], [5.063, 6.907, 12.031], [5.412, 8.695, 6.309], [7.575, 3.194, 5.556], [7.492, 5.238, 13.207], [2.752, 3.64, 12.238], [3.307, 3.425, 10.711], [5.256, 0.145, 11.101], [8.241, 0.97, 11.272], [10.417, 3.965, 9.726], [4.936, 7.294, 7.051], [9.55, 7.034, 12.1], [0.756, 4.978, 10.664], [6.409, 2.52, 7.858], [6.594, 1.3, 8.92], [6.242, 6.45, 7.498], [10.088, 6.039, 10.982], [8.523, 5.543, 8.478], [0.764, 10.191, 14.261], [10.264, 0.127, 6.299], [7.997, 1.3, 9.696], [7.714, 3.977, 14.186], [8.905, 4.294, 18.772], [0.618, 8.716, 14.83], [1.734, 10.027, 12.8], [9.132, 2.937, 5.962], [0.816, 5.0, 5.886], [6.099, 10.469, 8.109], [2.448, 8.401, 10.67], [6.217, 2.586, 6.233], [9.75, 4.507, 8.352], [3.717, 5.476, 15.638], [9.269, 3.171, 7.567], [0.504, 5.069, 7.484], [4.152, 6.164, 6.175], [0.719, 6.55, 5.322], [4.721, 9.429, 10.169], [3.755, 4.588, 6.405], [8.444, 8.171, 11.761], [2.544, 9.824, 8.48], [3.454, 4.271, 7.969], [1.292, 4.359, 12.06], [7.463, 6.754, 8.491], [4.846, 5.296, 9.943], [6.903, 5.045, 11.726], [3.888, 0.28, 6.485], [4.923, 3.544, 5.907], [3.428, 8.8, 9.406], [9.679, 10.195, 7.762], [8.618, 0.575, 18.793], [2.343, 2.349, 20.445], [10.117, 2.341, 20.64], [3.747, 7.591, 20.935], [2.375, 0.592, 22.396], [7.627, 0.593, 22.396], [7.41, 5.698, 18.298], [4.263, 0.37, 12.306], [10.111, 5.838, 20.644], [7.621, 4.092, 22.411], [7.137, 1.182, 14.631], [7.264, 9.672, 16.308], [10.01, 8.553, 9.821], [2.451, 7.888, 16.725], [8.994, 4.088, 20.935], [2.371, 4.09, 22.406], [-0.064, 0.586, 22.455], [1.311, 1.984, 17.623], [2.334, 5.835, 20.448], [1.026, 6.859, 18.482], [7.584, 5.836, 20.45], [6.963, 7.439, 15.541], [7.594, 2.352, 20.45], [10.117, 9.336, 20.636], [0.009, 9.136, 17.599], [9.09, 2.788, 16.511], [1.084, 2.34, 22.027], [7.624, 7.589, 22.4], [6.603, 1.76, 17.035], [5.182, 7.596, 22.465], [0.231, 7.509, 16.325], [8.858, 2.174, 14.228], [5.872, 9.945, 18.262], [6.374, 3.914, 18.495], [3.747, 4.092, 20.935], [6.336, 2.344, 22.032], [4.863, 9.34, 20.643], [2.644, 3.043, 15.509], [8.639, 7.452, 18.907], [0.872, 5.514, 16.226], [8.868, 6.134, 13.277], [3.764, 2.459, 18.133], [1.47, 4.31, 18.48], [-0.068, 7.589, 22.46], [4.226, 6.554, 13.876], [5.187, 0.592, 22.458], [8.999, 7.587, 20.932], [5.18, 4.092, 22.464], [4.568, 8.676, 17.304], [3.753, 0.594, 20.931], [2.372, 7.589, 22.402], [6.331, 5.841, 22.035], [4.868, 2.344, 20.642], [3.093, 1.3, 16.643], [4.86, 5.844, 20.649], [1.706, 8.821, 18.485], [2.341, 9.339, 20.447], [2.745, 5.853, 17.375], [7.895, 9.204, 18.219], [4.842, 0.516, 15.98], [1.083, 9.336, 22.027], [4.924, 7.899, 15.41], [7.593, 9.339, 20.448], [7.943, 2.467, 18.212], [-0.071, 4.088, 22.461], [9.004, 0.588, 20.93], [6.334, 9.341, 22.029], [3.667, 7.622, 18.802], [5.36, 3.351, 15.318], [1.08, 5.836, 22.031], [6.364, 7.507, 17.633], [0.467, 3.505, 16.541], [0.286, 2.93, 14.593], [2.182, 2.813, 18.674], [6.564, 4.347, 15.321], [1.722, 2.298, 14.407], [9.839, 0.405, 14.154], [8.8, 7.446, 16.265], [7.198, 8.883, 13.968], [7.414, 9.051, 12.493], [3.672, 4.493, 13.296], [2.414, 2.184, 12.931], [7.103, 5.389, 16.35], [1.814, 0.706, 15.006], [3.09, 10.148, 17.871], [3.884, 3.973, 15.023], [6.862, 10.356, 11.653], [7.276, 10.162, 14.842], [9.522, 9.165, 11.04], [2.871, 0.71, 12.678], [5.949, 1.87, 15.536], [6.108, 0.304, 16.98], [1.045, 5.587, 19.33], [6.331, 6.022, 14.089], [2.716, 7.577, 13.219], [4.855, 3.628, 18.199]]}, "run_times": ["melt and quench of 2 cells with the learned potential PET-MAD, 64 runs (168 atoms): 2,757 to 4,748 s each on 4 vCPUs (AMD EPYC, Intel Xeon).", "r²SCAN relaxation, 128 runs (168 atoms): 110 to 756 s each on 16 vCPUs (AMD EPYC, Intel Xeon).", "HSE06 single point, 4 runs (168 atoms): 396 to 638 s each on 16 vCPUs (AMD EPYC, Intel Xeon)."]}